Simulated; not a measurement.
{"formula": "Y3Zn3In2", "space_group": "Cmcm", "property": "orbital make-up of the electronic states", "method": {"name": "r²SCAN, with Löwdin's projections of the states", "program": "our DFT code", "known_error": "In our tests on 61 crystals, our DFT code and VASP agreed within 0.05 eV on a centre and 1 point on a share nine times in ten, but another choice of orbitals often changes a share by 10 to 60% of itself, and typically moves a centre by 0.1 eV, or by 0.3 for an early metal's d and 0.7 for a metal's p."}, "notes": ["Our DFT code projects the states on free atoms' orbitals, made orthogonal by Löwdin's method, and our own script averages over energy, so counts and shares are approximate.", "A shell's centre is the mean energy of the middle 80% of its filled states, over all its element's atoms, and its marks are the means around their 10% and 90% points. Its count includes its share of the bonds, so a formally empty shell has one too.", "In our tests against measurement (in arXiv:1505.05245 and arXiv:2007.11150), r²SCAN put the d states of Zn and Cd 1.6 to 3.2 eV too high.", "Energies are from the Fermi level, and states are counted down to −17 eV. A shell may have gaps between its marks, so its centre is a mean and needn't be a level. Weight in a distant band can pull a mark far out, and the centre too.", "Densities of states are of both spins, and are converged to about 5%, except beside narrow peaks and in dips. Those at the Fermi level are averaged over about 0.1 eV, so beside a steep edge they take in its tail.", "The rest of the states lies in shells that aren't named, such as most elements' outer s, or in no orbital, as between the atoms. Most metals' empty p shells aren't projected on, so their neighbours' counts and shares take in part of that weight.", "The d shell of Y is wide enough to take in part of the neighbours' states, so its weight in the filled states and at the Fermi level can be too high.", "These states are calculated without spin–orbit coupling, which would split In 5p."], "caution": "The crystal's structure or ground state is in some doubt; see the notes after the results.", "values": {"filled_shells": {"Y 4d": {"electrons_per_atom": 2.2, "centre_eV": -1.65, "lower_mark_eV": -5.4, "upper_mark_eV": -0.2}, "Zn 3d": {"electrons_per_atom": 9.9, "centre_eV": -7.28, "lower_mark_eV": -7.7, "upper_mark_eV": -7.0}, "In 5s": {"electrons_per_atom": 1.3, "centre_eV": -5.87, "lower_mark_eV": -8.2, "upper_mark_eV": -2.5}, "In 5p": {"electrons_per_atom": 2.9, "centre_eV": -2.29, "lower_mark_eV": -6.0, "upper_mark_eV": -0.5}}, "states_at_the_fermi_level_per_eV_per_atom": 0.61, "mean_states_per_eV_per_atom_in_ranges_from_the_fermi_level": {"−1.5 to 0 eV": 0.66, "−0.3 to 0 eV": 0.63, "0 to 0.3 eV": 0.51, "0 to 1.5 eV": 0.54}, "shares_at_the_fermi_level_percent": {"Y 4d": 70, "In 5p": 14, "Zn 3d": 1, "In 5s": 1, "the rest": 14}, "states_at_the_fermi_level_per_eV_per_atom_of_its_element": {"Y 4d": 1.14, "Zn 3d": 0.016, "In 5s": 0.02, "In 5p": 0.33}}, "structure": {"cell": {"a": 4.433, "b": 11.198, "c": 14.702}, "sites": [["Y", "4c", 0, 0.1377, 0.25], ["Y", "8f", 0, 0.4229, 0.1154], ["Zn", "4c", 0, 0.855, 0.25], ["Zn", "8f", 0, 0.1, 0.037], ["In", "8f", 0, 0.2881, 0.5947]], "relaxed_in": "r²SCAN", "starting_structure": "a guess, made by putting other elements into a known structure and scaling its cell"}, "ground_state": {"method": "r²SCAN", "program": "our DFT code", "energy_above_hull_meV_per_atom": 56, "magnetic_order": "ferromagnetic", "kind_of_order_is_decided_in_this_method": false}, "notes_on_the_results": {"notes": ["Within 1.5 eV of the Fermi level the density of states, per eV and atom and averaged over about 0.1 eV, is highest (0.87) at −0.65 eV. It stays above half of that from −1.68 to +0.93 eV, which reaches beyond those 1.5 eV. Within 1.5 eV of the Fermi level it is lowest (0.36) at +1.00 eV.", "The remaining notes are on the crystal's structure and ground state.", "The magnetic order is undecided, since a rougher run with opposed spins, which are slight within the atomic spheres, ended near or below parallel spins and wasn't followed up. DFT often gives a metal weak moments that the real one lacks, so this one's may not be real."]}, "run_times": {"this_property": ["Our DFT code, r²SCAN single point with density of states, 2 runs (16 atoms, 1,280-point k-mesh for the density of states, spin-polarised): 90 s (243 k-points) and 2.5 min (676 k-points) on 16 vCPUs (AMD EPYC)."]}}